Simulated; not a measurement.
{"step": "CH3CH2I* → C2H5* + I*", "covered_by": "N(CH3)2*, 5 in the cell, or 4.5 a nm²", "face": "Mo(110)", "about": "Part of a network of reactions for the thermal atomic layer deposition of Mo on itself. The slab was cut from the crystal at rev-vdW-DF2's lattice (a = 3.149 Å), and is 6.7 Å thick, with its lowest 50% of atoms held. In rev-vdW-DF2's tests of this slab with Cl, CO and an adatom, a finer k-mesh than the energies' moved an energy of adsorption by up to 0.03 eV (1.5%), a wider cell (where the site was the same) by 0.02 eV (0.8%), and more held layers by 0.02 eV (0.9%), where the percentages are of those energies' mean size. ", "method": "Plane-wave PAW DFT in our DFT code. rev-vdW-DF2 made the structures and vibrations, from starts that learned potentials proposed, and r²SCAN+rVV10, optB88-vdW and RPBE are single points on those structures. optB88-vdW is close kin to rev-vdW-DF2, so their agreement shows little. RPBE has no dispersion, so it binds large fragments too weakly, to the slab and to each other. A star marks what is adsorbed. Energies are electronic, with no zero-point energy unless they say so. PET-MAD ran with D3 dispersion. The slab is Mo64, with its lowest 32 atoms held, in a cell of 1.12 nm² by 27.5 Å, with a dipole correction. Its k-mesh is 2×2 shifted for structures and 3×3 for energies, which are extrapolated from a Gaussian smearing of 0.2 eV. Each energy had a search for lower electronic states. rev-vdW-DF2's also tested for a magnet, and the other methods have spin only where it found one. In a bond or a structure the slab's atoms are marked (s) and the layer's (l), and z is from the slab's highest atom under the layer alone. Atoms count as bonded within 1.22 times the sum of their covalent radii plus 0.1 Å, and hollows of different stacking aren't told apart. Wavenumbers are with the slab held still, so by the reduced mass the stretch of a bond to one of its atoms is too low, by up to about half where that atom is much the lighter. The layer is held still too, so the stretch of a heavy atom's bond to one of its light atoms can be several times too low. The layer's copies are spectators, and whatever the equation names is added to them. Every structure has that same count, which stay whole on the slab but are arranged anew, and its energy is taken against the layer alone, as its own search arranged it, which needn't be the lowest way. What is added can squeeze the spectators into the rest of a small cell, which can cost more than on a wide face at this coverage. Only a metal atom that is added, bare or in a complex, may bond to spectators, and not if one of its ligands is their like. Any other bond to one counts as another species, and so as another step. Whether such a layer would form, or last at a process's temperature, isn't tested here. Each reactant and product is at its lowest found, in a cell of its own with the whole layer.", "the_layer_alone_in_rev-vdW-DF2": {"copies_by_their_bonds": {"N to 2 Mo": 3, "H to 1 Mo; N to 2 Mo": 2}}, "search": "The learned potential PET-MAD began 18 scans and 40 guesses with the bonds half made, tried tops in 64 further arrangements of the spectators, and refined the lowest. DFT tried 2 of its lowest paths, and a lower one may exist. Moves between sites, of the spectators too, are taken to be faster than the step.", "known_errors": ["Against 15 barriers of small molecules on Ru, Rh, Ir and NiAl, derived from measurements (three are those of functionals that match molecular beams, one of them RPBE), the mean absolute error was 0.41 eV (46% of the mean size) in rev-vdW-DF2, 0.50 (55%) in r²SCAN+rVV10, 0.35 (39%) in optB88-vdW and 0.16 (18%) in RPBE. On average rev-vdW-DF2 put the 7 from the gas 0.56 eV (77%) too low, the 5 splittings on the surface 0.29 eV (31%) too low and the 3 recombinations 0.28 eV (22%) too high. In rev-vdW-DF2, 29 differences between them of over 0.2 eV (0.87 on average) were 58% off, and 86% had the right sign. So rev-vdW-DF2 missed our pass mark (0.2 eV and 25%, with differences under 50% off and 85% right in sign). RPBE met it. Trends between faces are barely tested. No measured case had a halogen, a precursor or a large ligand, or was on Mo or a silicide.", "That check is of clean faces. Among spectators only two values were checked, water's binding among O on Ru and CO's barrier to burning among O on Rh (with 0.44 of a layer, against the measured 0.5), and the mean absolute error was 0.18 eV (20% of the mean size) in rev-vdW-DF2, 0.33 (37%) in r²SCAN+rVV10, 0.18 (21%) in optB88-vdW and 0.27 (30%) in RPBE. These are too few for a pass.", "A lower arrangement may exist. A fragment that is no step's reactant has seldom had such a start.", "Of 161 random states and tops on covered faces, a search twice as long from another seed found one lower by over 0.1 eV for 29 (18%), by 1.12 eV at most, and only a higher one for 25. It found one for 1 of the 2 that had none.", "In 14 random cases with no spin in the narrower cells, VASP's r²SCAN+rVV10 gave the saddles' heights over their two ends within 0.008 eV of this program's on average (1.0% of their mean size), and 0.04 eV at worst."], "outcome": "The top is a saddle that was converged on DFT's forces, with a negative curvature along its mode. DFT relaxations from its two sides gave the structures before and after it. Those could stop at 0.05 eV/Å, so either may be a shelf and no true minimum.", "top_above_the_reactants_eV": {"covered": {"rev-vdW-DF2": 0.07, "r²SCAN+rVV10": -0.05, "optB88-vdW": 0.08, "RPBE": 0.07, "range": "0.13 eV, of values near zero (0.13 eV without RPBE)"}, "clean": {"rev-vdW-DF2": 0.25, "r²SCAN+rVV10": 0.24, "optB88-vdW": 0.26, "RPBE": 0.31}}, "top_above_the_free_molecule_eV": {"covered": {"rev-vdW-DF2": -0.53, "r²SCAN+rVV10": -0.76, "optB88-vdW": -0.63, "RPBE": 0.72, "range": "1.48 eV, 224% of their mean size (0.23 eV without RPBE)", "signs": "differ, but only by RPBE's"}, "clean": {"rev-vdW-DF2": -1.16, "r²SCAN+rVV10": -1.31, "optB88-vdW": -1.15, "RPBE": -0.24}}, "top_above_the_products_eV": {"covered": {"rev-vdW-DF2": 1.7, "r²SCAN+rVV10": 1.85, "optB88-vdW": 1.61, "RPBE": 0.79, "range": "1.06 eV, 71% of their mean size (0.24 eV without RPBE)"}, "clean": {"rev-vdW-DF2": 2.32, "r²SCAN+rVV10": 2.55, "optB88-vdW": 2.22, "RPBE": 2.0}}, "reaction_energy_eV": {"covered": {"rev-vdW-DF2": -1.63, "r²SCAN+rVV10": -1.9, "optB88-vdW": -1.53, "RPBE": -0.72, "range": "1.18 eV, 82% of their mean size (0.37 eV without RPBE)", "signs": "agree"}, "clean": {"rev-vdW-DF2": -2.07, "r²SCAN+rVV10": -2.31, "optB88-vdW": -1.96, "RPBE": -1.69}}, "rates": {"about": "By transition-state theory, at kT/h over the highest in free energy of the top and the two sides, with no tunnelling, diffusion or count of equivalent paths. Where two fragments meet, a constant is per site, and is to be multiplied by both coverages. The adsorbate's atoms vibrate harmonically on a rigid slab, with imaginary modes and those under 50 cm⁻¹ raised to that, which understates the entropy of what is loosely bound. They leave out the layer's own vibrations and the entropy of its arrangements.", "°C": [200, 300, 400], "forward": {"rev-vdW-DF2_zero_point_change_to_the_top_eV": -0.07, "rev-vdW-DF2_prefactor_over_the_top_at_300_°C_per_s": "9.6e+12", "log10_rate_constant_per_s": {"rev-vdW-DF2": [12.9, 12.9, 13.0], "r²SCAN+rVV10": [13.0, 13.1, 13.1], "optB88-vdW": [12.7, 12.8, 12.9], "RPBE": [12.9, 13.0, 13.0], "range": [0.3, 0.3, 0.2], "range_without_RPBE": [0.3, 0.3, 0.2]}}, "backward": {"rev-vdW-DF2_zero_point_change_to_the_top_eV": -0.02, "rev-vdW-DF2_prefactor_over_the_top_at_300_°C_per_s": "2.1e+14", "log10_rate_constant_per_s": {"rev-vdW-DF2": [-3.6, -0.4, 1.9], "r²SCAN+rVV10": [-6.4, -2.6, 0.0], "optB88-vdW": [-2.7, 0.3, 2.5], "RPBE": [6.1, 7.6, 8.7], "range": [12.5, 10.2, 8.7], "range_without_RPBE": [3.7, 2.9, 2.5]}}, "from_the_gas": {"about": "Of an ideal gas that is trapped at every collision, and then either leaves or takes this step, on 15 sites a nm². It assumes a free way to where the path begins, which may be a ready hole in the layer, so the real chance may be orders of magnitude lower.", "collisions_per_site_and_s_at_10_Pa": [6500.0, 5900.0, 5400.0], "log10_chance_per_collision_if_the_way_in_is_free": {"rev-vdW-DF2": [0.0, 0.0, 0.0], "r²SCAN+rVV10": [0.0, 0.0, 0.0], "optB88-vdW": [0.0, 0.0, 0.0], "RPBE": [-10.7, -9.2, -8.2], "range": [10.7, 9.2, 8.2], "range_without_RPBE": [0.0, 0.0, 0.0]}}}, "in_rev-vdW-DF2": {"apart": {"CH3CH2I*": "I to 1 Mo", "C2H5*": "C to 3 Mo; C to 1 Mo; H to 1 Mo", "I*": "I to 3 Mo"}, "along_the_path": {"before": {"eV_against_the_top_on_the_structures_mesh": -0.02, "parting_C5–I8_Å": 2.54, "bonded": "I to 3 Mo"}, "top": {"eV_against_the_top_on_the_structures_mesh": 0.0, "parting_C5–I8_Å": 2.73, "bonded": "I to 3 Mo"}, "after": {"eV_against_the_top_on_the_structures_mesh": -0.06, "parting_C5–I8_Å": 3.51, "bonded": "I to 3 Mo"}}, "at_the_top": {"bonds_to_the_slab_Å": {"I8–Mo(s)": [2.74, 2.98, 3.19]}, "own_bonds_Å": {"C1–H2": 1.11, "C1–H3": 1.1, "C1–H4": 1.1, "C1–C5": 1.49, "C5–H6": 1.09, "C5–H7": 1.09}, "bader_charge_e": -0.41, "bader_charges_e": {"C1": 0.03, "H2": -0.0, "H3": -0.01, "H4": -0.01, "C5": -0.12, "H6": -0.0, "H7": -0.0, "I8": -0.29}, "work_function_eV": {"the_layer_alone": 3.07, "with_it": 3.22}, "moment_of_the_cell_μB": 0.46, "wavenumbers_cm-1": "133i 47 60 64 76 94 112 170 184 481 710 806 961 1039 1176 1347 1411 1425 1432 2867 2934 2975 3017 3105", "to_the_nearest_spectators_Å": ["I8–H(l) 2.73", "I8–H(l) 3.02", "I8–H(l) 3.10"], "structure_Å": "C1 0.00 0.00 5.39; H2 -0.24 -0.12 6.47; H3 0.82 0.73 5.33; H4 0.39 -0.97 5.05; C5 -1.19 0.43 4.60; H6 -1.98 -0.31 4.44; H7 -1.55 1.45 4.73; I8 -0.07 0.70 2.12; Mo(s) 0.16 -0.99 -0.33; Mo(s) -0.87 1.63 -0.33; Mo(s) 1.98 1.59 -0.16; H(l) 2.43 0.11 3.07; H(l) 1.67 -1.77 2.17; H(l) -1.47 -2.02 2.64"}}, "notes": ["Where a top lies below the reactants or the products, the barrier is only the rise to the higher of those.", "In RPBE the reactant lies above the free molecule at this structure, so barriers and rates from that state mean little there."], "doubts": ["The barrier to getting through the layer from the gas has no estimate here, and may be what limits this step.", "Some of these results are doubtful; see the notes after them."], "notes_on_the_results": {"doubts": ["CH3CH2I* had the program's warning on its electronic state: density in vacuum.", "In rev-vdW-DF2 the minimum just after the top is shallow, and lies about 1.64 eV above the products' own states. The way on from there wasn't followed, so the barrier may be too low.", "Past the top one product has yet to bond to the surface. DFT didn't follow the rest of the way, so the barrier may be too low."]}, "run_times": ["a search for a fragment's layers with the learned potential PET-MAD (136 atoms): 2,316 s on 16 vCPUs (AMD EPYC).", "anneals by molecular dynamics, and relaxations with a learned potential, and not DFT (109 atoms): 113 s on one shared H100.", "relaxations with a learned potential, and not DFT (109 atoms): 2 s on one shared H100.", "rev-vdW-DF2 relaxation of a slab in our DFT code, 5 runs (109 atoms): 74 to 183 s each on 16 vCPUs (AMD EPYC).", "rev-vdW-DF2 single point on a slab in our DFT code, with a search for lower electronic states, 4 runs (109 to 117 atoms): 34 to 980 s each on 16 vCPUs (AMD EPYC, Intel Xeon).", "a search for a fragment's poses with the learned potential PET-MAD (72 atoms): 280 s on 16 vCPUs (AMD EPYC).", "a search for a step's saddles with the learned potential PET-MAD, 2 runs (72 to 117 atoms): 686 to 2,243 s each on 16 vCPUs (AMD EPYC, Intel Xeon).", "a search for a fragment's poses among spectators with the learned potential PET-MAD (117 atoms): 620 s on 16 vCPUs (AMD EPYC).", "rev-vdW-DF2 search for a saddle and its ends in our DFT code, with the learned potential PET-MAD choosing the steps, 2 runs (117 atoms): 2,875 to 5,174 s each on 16 vCPUs (AMD EPYC, Intel Xeon).", "r²SCAN+rVV10 single point on a slab in our DFT code, with a search for lower electronic states (109 atoms): 282 s on 16 vCPUs (AMD EPYC).", "optB88-vdW single point on a slab in our DFT code, with a search for lower electronic states (109 atoms): 78 s on 16 vCPUs (AMD EPYC).", "RPBE single point on a slab in our DFT code, with a search for lower electronic states (109 atoms): 77 s on 16 vCPUs (AMD EPYC).", "r²SCAN+rVV10 single point on a slab in our DFT code, with a search for lower electronic states, 2 runs (117 atoms): 328 to 704 s each on 32 vCPUs (Intel Xeon).", "optB88-vdW single point on a slab in our DFT code, with a search for lower electronic states, 2 runs (117 atoms): 192 to 273 s each on 32 vCPUs (AMD EPYC, Intel Xeon).", "RPBE single point on a slab in our DFT code, with a search for lower electronic states, 2 runs (117 atoms): 175 to 252 s each on 32 vCPUs (AMD EPYC, Intel Xeon).", "rev-vdW-DF2 force constants of an adsorbate by finite differences in our DFT code, 4 runs (117 atoms): 465 to 1,511 s each on 16 vCPUs (AMD EPYC, Intel Xeon).", "rev-vdW-DF2 single point on a slab in our DFT code, with a search for lower electronic states (117 atoms): 219 s on 32 vCPUs (AMD EPYC)."]}